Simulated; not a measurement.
{"material": "MgIn on ZnO(10-10)", "family": "contacts to zinc oxide and gallium oxide", "design": {"semiconductor": "ZnO", "face": "(10-10)", "contact": "MgIn"}, "name": "MgIn on ZnO(10-10)", "semiconductor": "ZnO", "semiconductor_face": "(10-10)", "contact": "MgIn", "contact_structure": "relaxed from COD 1538230", "contact_space_group": "P4/mmm", "spin": "none, so any magnetic order is left out", "terminating_element": null, "segregated_element": null, "method": "Periodic cells of alternating semiconductor and contact, each with two interfaces and its own orientation of the contact, which takes the strain. The learned potential PET-MAD chose each cell's endings and arrangement. Our DFT code then relaxed all but the semiconductor's middle in r²SCAN (PAW, 480 eV). A barrier joins r²SCAN's Fermi level to the bulk's HSE06 band edges through the electrostatic potential in that middle, with spin–orbit coupling in the valence edge. It and the interface energy are means of the cell's two interfaces. The interface energy is against the bulk semiconductor and the strained contact, whose strain energy is the learned potential's, at the chemical potentials given, which are in the middle of any range that is left free, and against the pure element for any added atoms. That with no reservoir has each cell at the potentials that favour it least, of those that the two crystals allow. A relaxation has settled once its forces are under 0.12 eV/Å and the next step promises under 0.03 eV, or once they are under 0.35 eV/Å and two steps have gained under 0.03 eV.", "check_against_measurements": {"summary": "This method failed its comparison with measurements on such contacts. Against published electron barriers of 28 contacts on ZnO and β-Ga₂O₃, it was 0.57 eV off (root mean square), and 0.28 eV too low on average. The difference between two contacts was 0.75 eV off, which is worse than the 0.25 eV of predicting none, as it makes barriers vary with the metal far more than measured ones do. Compounds and interface energies are unchecked. That comparison came before the search was made to favour stoichiometric faces, and a rerun of most of its cases was still worse than predicting none. The calculated gaps of ZnO and β-Ga₂O₃ are only 2.50 and 4.19 eV, against a measured 3.35 (as quoted in Allen's thesis, University of Canterbury, 2008) and 4.88 (as quoted by Mock et al., Physical Review B 96, 245205, 2017), so hole barriers are probably too low. So these values are this method's, and aren't known to be a real contact's.", "properties": {}}, "notes": ["every interface is clean and at 0 K; the search lets the outer 3 to 4 Å of each crystal mix, which for a reactive metal can take up most or all of the contact, as that may be only 11 Å thick", "the search is short and can miss the lowest arrangement, and the barriers have no image lowering or band bending", "the k-mesh is shifted to leave out the zone's centre, so states at a band's very edge aren't sampled; a negative barrier means that the Fermi level lies in the band, and its size is rough", "VASP supplied the band edges' small steps from the k-mesh to the true extrema, and the spin–orbit shift", "in choosing the cells, any more or less O than a stoichiometric face has was priced at whichever end of the semiconductor's range of chemical potentials favours it least"], "caution": "Some of these results are doubtful; see the notes after them.", "electron_barrier_eV": -0.08, "hole_barrier_eV": 2.58, "hse06_band_gap_eV": 2.5, "interface_energy_J_per_m2": -4.72, "interface_energy_with_no_reservoir_J_per_m2": -2.33, "values_are": "means over the cells", "cells_without_a_result": 0, "barrier_standard_error_eV": 0.27, "barrier_standard_error_is": "from the 0.27 eV by which such a contact's cells usually scatter", "chemical_potentials_against_the_elements_eV": {"Zn": -1.64, "O": -1.64, "Mg": -0.14, "In": -0.14}, "cells": [{"contact_face": "(101)", "contact_strains_percent": [2.7, -5.7], "area_angstrom2": 33.8, "formula": "In12Mg14O32Zn26", "electron_barrier_eV": -0.08, "hole_barrier_eV": 2.58, "interface_energy_J_per_m2": -4.72, "rough_electron_barriers_at_the_semiconductors_upper_and_lower_faces_from_the_field_in_its_middle_eV": [0.01, -0.17], "k_mesh": [6, 6, 1], "largest_force_eV_per_angstrom": 0.073, "relaxation_settled": true, "thickest_mixed_layer_angstrom": 2.8, "contact_atoms": 26, "contact_atoms_over_3.6_angstrom_from_the_semiconductors": 12, "structure_from_the_learned_potential": {"lattice_angstrom": [[3.239, 5.226, 0.0], [-3.239, 5.226, 0.0], [-1.438, 0.092, 36.268]], "species": ["In", "Mg", "In", "Mg", "In", "In", "Zn", "Mg", "O", "O", "Zn", "Mg", "Mg", "Mg", "O", "O", "O", "O", "Zn", "Zn", "O", "O", "Zn", "Zn", "Zn", "O", "Zn", "O", "Zn", "O", "Zn", "O", "Zn", "O", "Zn", "O", "Zn", "O", "Zn", "O", "Zn", "O", "Zn", "O", "Zn", "O", "Zn", "O", "Zn", "O", "Zn", "O", "Zn", "O", "Zn", "O", "Zn", "Zn", "O", "O", "Zn", "Zn", "O", "O", "Mg", "O", "Mg", "O", "Mg", "O", "O", "In", "Mg", "In", "In", "In", "In", "In", "Mg", "Mg", "In", "In", "Mg", "Mg"], "cartesian_positions_angstrom": [[-0.1, 7.078, -15.386], [1.578, 4.474, -15.398], [-0.044, 1.941, -15.17], [-1.698, 4.417, -15.196], [0.059, 5.439, -12.846], [3.131, 5.384, -12.807], [-1.615, 3.142, -12.352], [1.603, 2.797, -12.33], [1.617, 2.65, -10.364], [-1.616, 2.749, -10.365], [1.628, 5.988, -10.331], [-1.616, 5.937, -10.188], [-0.021, 8.544, -9.454], [0.024, 3.32, -9.45], [0.036, 5.323, -9.398], [3.214, 5.321, -9.388], [-0.005, 8.42, -7.494], [0.003, 3.2, -7.492], [-0.015, 10.438, -7.386], [0.015, 5.217, -7.39], [-1.619, 5.842, -6.544], [1.62, 5.856, -6.518], [1.619, 7.842, -6.55], [-1.62, 7.829, -6.545], [1.619, 5.218, -4.632], [1.62, 3.241, -4.686], [-1.619, 5.222, -4.642], [-1.619, 3.246, -4.687], [0.0, 2.62, -3.74], [0.0, 0.64, -3.74], [0.0, 7.846, -3.74], [0.0, 5.866, -3.74], [0.0, 0.008, -1.87], [0.0, 8.479, -1.87], [0.0, 5.233, -1.87], [0.0, 3.253, -1.87], [1.619, 2.62, -0.935], [-1.619, 5.866, -0.935], [-1.619, 2.62, -0.935], [1.619, 5.866, -0.935], [-1.619, 5.233, 0.935], [-1.619, 3.253, 0.935], [1.619, 5.233, 0.935], [1.619, 3.253, 0.935], [0.0, 7.846, 1.87], [0.0, 5.866, 1.87], [0.0, 2.62, 1.87], [0.0, 0.64, 1.87], [0.0, 5.233, 3.74], [0.0, 3.253, 3.74], [0.0, 0.008, 3.74], [0.0, 8.479, 3.74], [-1.619, 2.61, 4.641], [1.619, 5.856, 4.69], [1.619, 2.618, 4.649], [-1.62, 5.864, 4.681], [-1.62, 5.214, 6.52], [1.617, 5.209, 6.533], [-1.62, 3.23, 6.537], [1.62, 3.224, 6.553], [0.012, 7.792, 7.421], [-0.012, 2.569, 7.423], [0.004, 0.595, 7.495], [-0.007, 5.82, 7.498], [0.0, 10.415, 9.348], [-0.004, 8.426, 9.335], [-0.0, 5.194, 9.354], [0.012, 3.207, 9.331], [-1.618, 7.772, 10.209], [1.622, 5.747, 10.286], [-1.626, 5.799, 10.332], [1.627, 7.834, 10.625], [-1.641, 5.441, 12.283], [1.57, 5.47, 12.846], [-0.126, 8.07, 13.098], [0.068, 2.867, 13.104], [0.124, 6.335, 15.791], [-1.612, 3.836, 15.511], [1.72, 3.717, 15.755], [0.0, 1.138, 15.593], [1.874, 5.365, 18.428], [0.057, 2.871, 18.172], [0.204, 7.984, 18.422], [-1.539, 5.47, 18.27]]}, "structure_relaxed_in_r2scan": {"lattice_angstrom": [[3.239, 5.226, 0.0], [-3.239, 5.226, 0.0], [-1.327, 0.004, 36.588]], "species": ["In", "Mg", "In", "Mg", "In", "In", "Zn", "Mg", "O", "O", "Zn", "Mg", "Mg", "Mg", "O", "O", "O", "O", "Zn", "Zn", "O", "O", "Zn", "Zn", "Zn", "O", "Zn", "O", "Zn", "O", "Zn", "O", "Zn", "O", "Zn", "O", "Zn", "O", "Zn", "O", "Zn", "O", "Zn", "O", "Zn", "O", "Zn", "O", "Zn", "O", "Zn", "O", "Zn", "O", "Zn", "O", "Zn", "Zn", "O", "O", "Zn", "Zn", "O", "O", "Mg", "O", "Mg", "O", "Mg", "O", "O", "In", "Mg", "In", "In", "In", "In", "In", "Mg", "Mg", "In", "In", "Mg", "Mg"], "cartesian_positions_angstrom": [[-0.131, 7.085, -15.456], [1.526, 4.425, -15.514], [-0.107, 1.882, -15.293], [-1.727, 4.434, -15.359], [-0.002, 5.411, -12.91], [3.163, 5.372, -12.867], [-1.586, 3.114, -12.274], [1.615, 2.82, -12.34], [1.631, 2.648, -10.361], [-1.604, 2.724, -10.312], [1.65, 5.947, -10.395], [-1.598, 5.932, -10.207], [-0.011, 8.539, -9.446], [0.04, 3.315, -9.442], [0.052, 5.318, -9.393], [3.238, 5.315, -9.381], [-0.002, 8.433, -7.476], [0.014, 3.216, -7.474], [-0.008, 10.46, -7.407], [0.028, 5.242, -7.414], [-1.609, 5.85, -6.535], [1.629, 5.869, -6.509], [1.627, 7.854, -6.555], [-1.614, 7.836, -6.541], [1.619, 5.221, -4.646], [1.62, 3.246, -4.67], [-1.619, 5.223, -4.656], [-1.619, 3.248, -4.673], [0.0, 2.62, -3.74], [0.0, 0.64, -3.74], [0.0, 7.846, -3.74], [0.0, 5.866, -3.74], [0.0, 0.008, -1.87], [0.0, 8.479, -1.87], [0.0, 5.233, -1.87], [0.0, 3.253, -1.87], [1.619, 2.62, -0.935], [-1.619, 5.866, -0.935], [-1.619, 2.62, -0.935], [1.619, 5.866, -0.935], [-1.619, 5.233, 0.935], [-1.619, 3.253, 0.935], [1.619, 5.233, 0.935], [1.619, 3.253, 0.935], [0.0, 7.846, 1.87], [0.0, 5.866, 1.87], [0.0, 2.62, 1.87], [0.0, 0.64, 1.87], [0.0, 5.233, 3.74], [0.0, 3.253, 3.74], [0.0, 0.008, 3.74], [0.0, 8.479, 3.74], [-1.62, 2.604, 4.652], [1.618, 5.853, 4.67], [1.619, 2.621, 4.668], [-1.62, 5.868, 4.651], [-1.635, 5.209, 6.503], [1.601, 5.215, 6.543], [-1.635, 3.227, 6.517], [1.606, 3.231, 6.538], [-0.002, 7.799, 7.443], [-0.026, 2.576, 7.442], [0.001, 0.601, 7.454], [-0.035, 5.825, 7.459], [-0.02, 10.432, 9.325], [-0.026, 8.444, 9.313], [-0.053, 5.209, 9.336], [-0.029, 3.224, 9.308], [-1.65, 7.841, 10.222], [1.586, 5.775, 10.143], [-1.664, 5.859, 10.303], [1.59, 7.791, 10.614], [-1.714, 5.494, 12.244], [1.596, 5.613, 13.512], [-0.171, 8.093, 13.099], [-0.059, 3.008, 13.075], [0.133, 6.443, 16.025], [-1.539, 3.871, 15.509], [1.799, 3.852, 15.93], [0.126, 1.276, 15.807], [1.921, 5.397, 18.65], [0.14, 2.914, 18.332], [0.276, 8.028, 18.549], [-1.465, 5.483, 18.502]]}}], "notes_on_the_results": {"notes": ["in cell 1 one or more of the contact's atoms have at least four O neighbours, as in their oxide, which the mixed layer's thickness can miss; the barrier is that of this reacted interface", "in cell 1 the two interfaces together hold much more O than the semiconductor's formula gives, as the search could add and remove atoms; a real contact with less O to draw on could have another barrier", "at electron barriers under 0.37 eV the Fermi level is inside r²SCAN's own conduction band, whose electrons may hold the barrier up", "in its cell the two crystals have mixed, so the interface isn't abrupt: the barrier there is that of the mixed layer found, and not of the contact's own crystal and face, and the interface energy includes the heat of that reaction, as far as this thin cell and short search let it go", "the search could add or remove atoms at the chemical potentials given, as if from a reservoir, and the interface energy includes what that gained; had the two crystals been their only source, with pure elements left over, the same cells would give −2.33 J/m², or less if those elements reacted in turn"]}, "run_times": ["structure search with the learned potential PET-MAD, 2 runs (84 to 87 atoms): 312 to 421 s each on 16 vCPUs (Intel Xeon).", "r²SCAN relaxation in our DFT code (84 atoms): 69 s on 16 vCPUs (Intel Xeon).", "r²SCAN single point in our DFT code (84 atoms): 306 s on 16 vCPUs (Intel Xeon)."]}